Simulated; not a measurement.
{"formula": "MgTiIrGa", "space_group": "F-43m", "property": "optical response and colour of a metal", "method": {"name": "r²SCAN", "program": "dft", "known_error": "In our tests on 21 metals, its reflectance near 633 nm missed the measured one by 4 percentage points in the median, but by 19 to 28 in copper, TiN and AuAl₂, and in an earlier test by 38 in VN."}, "notes": ["The spectrum is that of independent particles, without local fields or spin–orbit coupling. The free electrons' damping isn't calculated, but taken as 0.1 eV. The transitions between bands are smeared by 0.1 eV, and their lifetimes, which would smooth peaks and dips, are left out.", "A reflectance is a flat surface's at normal incidence, and the colour is that of its mirror reflection in daylight. They and ε are means over polarisations. The film is free-standing and has that mean ε, and the sunlight is AM1.5G. The sphere is far smaller than the wavelength, and a value for a range is a mean over photon energy. The dip is the lowest clear local minimum from 390 to 750 nm, and its place is only rough.", "The lowest plasmon is taken as the first energy at which ε₁ rises through zero with an ε₂ under 2, or under 5 if that zero is sharp. The strongest peak of energy loss can lie far higher. Over 8 eV ε₁ often grazes zero, so the plasmon can be many eV wide, and another zero could have counted. Its energy hasn't been tested against measurement."], "structure": {"cell": {"a": 6.247}, "sites": [["Mg", "4a", 0, 0, 0], ["Ti", "4b", 0.5, 0.5, 0.5], ["Ir", "4c", 0.25, 0.25, 0.25], ["Ga", "4d", 0.75, 0.75, 0.75]], "relaxed_in": "r²SCAN", "starting_structure": "a calculated one from the Open Quantum Materials Database"}, "values": {"unscreened_plasma_energy_of_free_electrons_eV": 2.27, "lowest_plasmon_eV": 15.36, "interband_onset_eV": null, "reflectance_percent": {"450 nm": 52, "550 nm": 46, "633 nm": 62, "650 nm": 63}, "permittivity_at_633_nm": {"ε1": -6.6, "ε2": 22}, "dip_in_reflectance": {"wavelength_nm": 520, "reflectance_percent": 42}, "interband_ε2": {"0.5 eV": 0.79, "0.75 eV": 21, "1 eV": 28, "1.25 eV": 46, "1.5 eV": 53, "2 eV": 20, "3 eV": 14, "5 eV": 14}, "plasmonic_quality_−ε1/ε2_at_633_nm": 0.29, "colour_CIELAB": {"L*": 75, "a*": 12, "b*": 0, "C*": 12}, "sunlight_absorbed_by_an_opaque_piece_percent": 43, "daylight_through_a_10_nm_film_percent": 28, "absorption_of_a_small_sphere_in_water_um2_per_um3": {"400 to 700 nm": 13, "700 to 1350 nm": 2.5}, "mean_interband_ε2_from_800_to_2500_nm": 32}, "ground_state": {"method": "r²SCAN", "program": "dft", "energy_above_hull_meV_per_atom": 87, "magnetic_order": "none"}, "notes_on_the_results": {"notes": ["The mean ε₁ first rises through zero at 0.36 eV, but with an ε₂ of 13 that is too damped to count as a plasmon. The lowest zero that is sharp, or has little loss, is the plasmon at 15.36 eV.", "Up to 8 eV, the mean ε₂ of the transitions between bands has local peaks of 63 at 1.4 eV, 21 at 2.6 eV and 18 at 3.9 eV. It is already over 1 at 0.3 eV, the lowest energy that is looked at, so no onset is given. A clear window, in which it stays under 1 just above the plasmon, is looked for only where the plasmon lies under 5 eV.", "Between 0.5 and 5 eV, a small sphere of it in water absorbs with its most prominent peak at 2.24 eV, where its cross-section for each volume is 16 μm² per μm³ and ε is 1.1 + 14i. By 5 eV that cross-section has risen further, to 39. The sphere's plasmon needs ε₁ near −3.5 and a small ε₂."]}, "run_times": {"this_property": ["r²SCAN single point with independent-particle optics (4 atoms, 1,024 k-points, 30 empty bands, k·p interpolation between the k-points): 91 s on 4 vCPUs (AMD EPYC)."]}}